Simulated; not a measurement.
{"formula": "CaMnAgP", "space_group": "P4/nmm", "property": "Bader charges", "method": {"name": "r²SCAN, with Bader's analysis of the density", "program": "our DFT code", "known_error": "In our tests on over 100 crystals, our DFT code's and VASP's mean charges of an element differed by 0.01 e in the median, and by about 0.3 e at most, in perchlorates, where our DFT code's match a calculation with all the electrons."}, "notes": ["A Bader charge is not an oxidation state: in a salt it's usually smaller, and in an alloy it also counts how the atoms share the space.", "Our own script averages the atoms' charges, and gives any maximum of the density on a bond between two like atoms of a non-metal or metalloid to those atoms.", "Electrons between the atoms, as in an electride, count as an atom's unless the density has a maximum there.", "The remaining notes are on the crystal's structure and ground state.", "r²SCAN can give a metal moments that are too large, or that the real one lacks, and can choose the wrong order."], "structure": {"origin_choice": 2, "cell": {"a": 3.875, "c": 10.659}, "sites": [["Ca", "2c", 0.25, 0.25, 0.2583], ["Mn", "2a", 0.75, 0.25, 0], ["Ag", "2b", 0.75, 0.25, 0.5], ["P", "2c", 0.25, 0.25, 0.8635]], "relaxed_in": "r²SCAN", "starting_structure": "a calculated one from the Alexandria database"}, "values": {"mean_charges_e": {"Ca": 1.42, "Mn": 0.68, "Ag": -0.49, "P": -1.61}, "mean_basin_volumes_Å3": {"Ca": 14.4, "Mn": 12.3, "Ag": 26.2, "P": 27.1}}, "ground_state": {"method": "r²SCAN", "program": "our DFT code", "energy_above_hull_meV_per_atom": 82, "magnetic_order": "antiferromagnetic"}, "run_times": {"this_property": ["Our DFT code, r²SCAN single point with Bader charges (16 atoms, 576 k-points, spin-polarised): 34 s on 16 vCPUs (AMD EPYC)."]}}